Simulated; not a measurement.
{"formula": "Mg3Pt4Sn", "space_group": "I4/mmm", "property": "Mössbauer parameters", "of": {"nucleus": "119Sn"}, "method": {"name": "r²SCAN", "program": "dft", "known_error": "In our tests its isomer shifts missed 27 measured ones by 0.12 mm/s on average, and its splittings were typically a quarter off, and too large for tin(II)."}, "notes": ["The parameters are for atoms at rest. Velocities are for the γ ray of 23.87 keV. The splitting has the sign of eQVzz, for the excited level's tabulated quadrupole moment Q of −132 mb (Stone, IAEA, INDC(NDS)-0833, 2021).", "The isomer shift is against CaSnO₃ or SnO₂, from the density at the nucleus by a straight line that is fitted to the measured shifts of 27 sites. How well it ranks similar crystals hasn't been tested.", "Spin–orbit coupling is left out, which can move the gradients at and beside Pt and Sn. In our tests it moved some heavy elements' by next to nothing, and Bi's in Bi₂Se₃ by over half."], "caution": "Some of these results are doubtful; see the notes after them.", "structure": {"cell": {"a": 4.178, "c": 14.731}, "sites": [["Mg", "2a", 0, 0, 0], ["Mg", "4e", 0, 0, 0.2485], ["Pt", "8g", 0, 0.5, 0.1257], ["Sn", "2b", 0, 0, 0.5]], "relaxed_in": "r²SCAN", "starting_structure": "a calculated one from the Alexandria database"}, "values": {"sites": {"Sn": {"isomer_shift_mm_per_s": 1.37, "quadrupole_splitting_mm_per_s": -0.01}}}, "ground_state": {"method": "r²SCAN", "program": "dft", "energy_above_hull_meV_per_atom": 47, "magnetic_order": "none"}, "notes_on_the_results": {"notes": ["At Sn, a coarser mesh of k-points changes the quadrupole splitting by 0.01 mm/s.", "So its gradient, in 10²¹ V/m², isn't given as a value: Vzz = +0.125 along c and η = 0.", "By Löwdin's projections, Sn's valence shell holds 1.50 s and 3.20 p electrons, of which the p orbital along the axis of Vzz holds 1.05 electrons, and the two across it 1.08 each on average. These counts move charge from anions to cations, so they compare only between sites with like neighbours, and to about 0.03 electron. In our tests an imbalance of under 0.2 electron followed the gradient poorly. In a few test crystals an s electron was worth about +3.6 mm/s of shift, and a p electron −0.4."]}, "run_times": {"this_property": ["r²SCAN single point with electric field gradients (8 atoms, 3,087 k-points): 12 s on 16 vCPUs (AMD EPYC).", "r²SCAN single point with electric field gradients (8 atoms, 1,728 k-points): 31 s on 4 vCPUs (AMD EPYC).", "r²SCAN single point (8 atoms, 800 k-points): 20 s on 4 vCPUs (AMD EPYC).", "Together these used 6.6 vCPU-minutes."]}}